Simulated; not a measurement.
{"formula": "Ti8NiAu3", "space_group": "P4/mmm", "property": "Mössbauer parameters", "of": {"nucleus": "197Au"}, "method": {"name": "r²SCAN", "program": "dft", "known_error": "Those of linear gold(I) were 11 to 38% too small, and those of square-planar gold(III) up to 1.9 mm/s off, most of all where the measured one is near zero. These runs use the DFT code's usual PAW data, as the ground state did."}, "notes": ["The hyperfine field rests on the calculated magnetic order, leaves out its orbital and dipolar parts, which can be as large, and isn't given as a value. It has hardly been tested at this nucleus, and may be several times off.", "Spin–orbit coupling is left out, which can move the gradients at and beside Au. In our tests it moved some heavy elements' by next to nothing, and Bi's in Bi₂Se₃ by over half.", "The gradients are those of the magnetic state, whose order, uneven filling of the orbitals or slight distortion can give a site a gradient or an asymmetry that the structure's symmetry forbids.", "The line was fitted to shifts from −1.47 to +2.45 mm/s, so one outside that range may be further off."], "caution": "The crystal's structure or ground state is in some doubt; see the notes after the results.", "structure": {"cell": {"a": 3.006, "c": 21.714}, "sites": [["Ti", "2g", 0, 0, 0.1536], ["Ti", "2g", 0, 0, 0.3279], ["Ti", "2h", 0.5, 0.5, 0.0696], ["Ti", "2h", 0.5, 0.5, 0.413], ["Ni", "1a", 0, 0, 0], ["Au", "1b", 0, 0, 0.5], ["Au", "2h", 0.5, 0.5, 0.241]], "relaxed_in": "r²SCAN", "starting_structure": "a guess, made by putting other elements into another crystal's structure, and relaxing or resizing it with learned potentials"}, "values": {"sites": {"Au1": {"isomer_shift_mm_per_s": null, "quadrupole_splitting_mm_per_s": -1.92, "Vzz_1e21_V_per_m2": -18.1, "asymmetry": 0, "Vzz_axis": "along c", "contact_hyperfine_field_T": null}, "Au2": {"isomer_shift_mm_per_s": null, "quadrupole_splitting_mm_per_s": -1.92, "Vzz_1e21_V_per_m2": -18.1, "asymmetry": 0, "Vzz_axis": "along c", "contact_hyperfine_field_T": null}}}, "ground_state": {"method": "r²SCAN", "program": "dft", "energy_above_hull_meV_per_atom": 61, "magnetic_order": "antiferromagnetic"}, "notes_on_the_results": {"notes": ["The parameters are for atoms at rest. Velocities are for the γ ray of 77.3 keV. The splitting has the sign of eQVzz, for the ground level's tabulated quadrupole moment Q of +547 mb (Stone, IAEA, INDC(NDS)-0833, 2021). A site's number counts its element's sites in the structure's order.", "At Au1 the isomer shift comes out as +4.95 mm/s.", "At Au1 the calculation gives a contact hyperfine field of size 0.4 T.", "At Au2 the isomer shift comes out as +4.98 mm/s.", "At Au2 the calculation gives a contact hyperfine field of zero.", "By Löwdin's projections in the DFT code, Au1's d orbitals hold 9.60 electrons, and dxy + dx²−y² − (dxz + dyz)/2 − dz² is 0.00, with z along the axis of Vzz; Au2's d orbitals hold 9.60 electrons, and dxy + dx²−y² − (dxz + dyz)/2 − dz² is 0.00, with z along the axis of Vzz. These counts move charge from anions to cations, so they compare only between sites with like neighbours, and to about 0.03 electron. A positive imbalance makes Vzz more positive, but uneven p orbitals, which aren't counted, often outweigh it.", "The isomer shift is against a source in Pt, from the density at the nucleus by a straight line that is fitted to the measured shifts of 12 sites. It misses those by nearly a fifth of their range, so the shift isn't given as a value.", "The remaining notes are on the crystal's structure and ground state.", "Only some starts reach its moments, and DFT often gives such a metal moments that the real one lacks, so this one's may not be real."]}, "run_times": {"this_property": ["r²SCAN single point with electric field gradients (24 atoms, 484 k-points, spin-polarised): 2.3 min on 16 vCPUs (Intel Xeon).", "r²SCAN single point with electric field gradients on a coarser k-mesh as a check (24 atoms, 256 k-points, spin-polarised): 16 min on 16 vCPUs (Intel Xeon).", "r²SCAN single point (24 atoms, 256 k-points, spin-polarised): 86 s on 16 vCPUs (AMD EPYC).", "Together these used 5.2 vCPU-hours."]}}